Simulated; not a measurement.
{"formula": "Ba2AgTeO6", "space_group": "I4/m", "property": "a calculation that gave no result", "of": {"calculation": "magnetocrystalline anisotropy", "settings": {"functional": "r2SCAN", "self-consistent": false}}, "method": {"name": "magnetocrystalline anisotropy, for the crystal as relaxed in r²SCAN", "program": "dft"}, "notes": ["The remaining notes are on the crystal's structure and ground state.", "r²SCAN can choose the wrong magnetic order, or give one to a crystal that really has none."], "caution": "The crystal's structure or ground state is in some doubt; see the notes after the results.", "structure": {"cell": {"a": 5.741, "c": 8.952}, "sites": [["Ag", "2a", 0, 0, 0], ["Ba", "4d", 0, 0.5, 0.25], ["Te", "2b", 0, 0, 0.5], ["O", "4e", 0, 0, 0.2858], ["O", "8h", 0.2197, 0.3081, 0]], "relaxed_in": "r²SCAN", "starting_structure": "a calculated one, made by putting other elements into a structure from the Materials Project or the Crystallography Open Database and relaxing it with the learned potential PET-OMat"}, "ground_state": {"method": "r²SCAN", "program": "dft", "energy_above_hull_meV_per_atom": 0, "magnetic_order": "antiferromagnetic"}, "notes_on_the_results": {"notes": ["The anisotropy is not settled, since second variation couldn't be solved, and self-consistent runs alone aren't made for an order of so low a symmetry. The finest k-mesh has 60 points, with a smearing of 0.05 eV.", "The remaining notes are on the crystal's structure and ground state.", "Without a U, the gap in r²SCAN of a compound with moments on an open d shell can be several times too narrow."]}, "run_times": {"this_calculation": ["r²SCAN single point with force-theorem magnetic anisotropy, stopped by an error (20 atoms, 60 k-points, spin-polarised): 67 s on 16 vCPUs (AMD EPYC).", "r²SCAN single point (20 atoms, 60 k-points, spin-polarised): 29 s on 16 vCPUs (AMD EPYC).", "pymatgen, Ewald sums of magnetic dipoles: 2 s on 4 vCPUs (AMD EPYC).", "Together these used 26 vCPU-minutes."]}}